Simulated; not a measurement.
{"material": "amorphous Al₅₁Si₃₇P₁₂ oxide", "nominal_atomic_percent": {"Al": 18.18, "O": 64.35, "P": 4.28, "Si": 13.19}, "how_its_cells_were_made": "The learned potential PET-MAD-S 1.6 cooled 6 melts of about 98 atoms (starting temperature 3700 to 4500 K) at 82 to 99 K/ps, with its pressure corrected to DFT's, to 45% of their starting temperature, and then to 300 K in a few ps. VASP, in r²SCAN+rVV10 without spin, then relaxed each glass's atoms and volume at 0 K. Springs kept the hot anions from pairing. So fast a quench leaves more disorder than a real glass has, and the composition may really crystallise or unmix.", "cell": "Number 6 of 6. One cell's values scatter about the glass's.", "atoms_in_the_cell": {"Al": 18, "O": 63, "P": 4, "Si": 13}, "structure": {"method": "A learned potential's quench, last relaxed in r²SCAN+rVV10 by our DFT code.", "cubic_cell_side_angstrom": 11.016, "positions_angstrom": {"Al": [[3.07, 9.16, 3.25], [9.15, 3.33, 9.58], [4.73, 8.1, 5.14], [2.41, 4.6, 3.09], [2.97, 8.3, 9.49], [6.57, 5.48, 4.09], [0.87, 6.15, 9.79], [2.68, 1.4, 4.01], [8.48, 3.54, 4.29], [11.01, 2.94, 2.85], [2.77, 0.7, 9.81], [10.44, 3.44, 6.13], [8.94, 9.95, 6.68], [5.85, 1.04, 5.08], [5.65, 6.22, 0.81], [6.22, 7.81, 2.85], [7.36, 7.45, 7.85], [9.06, 6.6, 3.12]], "O": [[10.85, 1.78, 1.57], [2.11, 1.38, 5.62], [5.95, 6.94, 4.73], [8.59, 0.65, 6.97], [6.45, 1.9, 6.54], [2.98, 7.93, 4.82], [6.25, 6.14, 7.78], [5.49, 10.5, 5.65], [8.36, 5.34, 4.16], [1.78, 8.66, 8.31], [7.03, 0.88, 3.83], [7.94, 8.13, 3.24], [10.69, 5.12, 6.38], [5.53, 10.63, 8.32], [4.41, 1.15, 10.22], [2.19, 8.25, 2.09], [8.79, 6.86, 7.09], [8.49, 9.25, 0.38], [1.78, 4.98, 8.87], [1.48, 0.99, 10.92], [1.92, 7.29, 10.66], [7.91, 0.67, 1.27], [3.49, 9.95, 9.91], [0.75, 7.64, 6.08], [9.2, 9.77, 5.02], [8.95, 6.18, 1.42], [7.97, 2.47, 8.54], [1.81, 5.56, 4.43], [5.83, 5.39, 10.34], [8.46, 2.74, 2.76], [2.54, 3.55, 6.95], [10.77, 5.49, 10.88], [6.28, 5.98, 2.44], [4.07, 6.79, 1.08], [10.29, 3.17, 4.42], [5.94, 2.43, 2.06], [1.92, 5.53, 1.7], [6.38, 7.88, 1.0], [6.39, 3.74, 4.31], [8.59, 3.05, 6.15], [10.21, 0.01, 0.04], [4.19, 4.73, 8.34], [6.1, 10.08, 10.78], [2.33, 1.2, 8.26], [4.48, 1.92, 4.24], [0.22, 2.36, 7.17], [10.29, 9.36, 7.57], [4.26, 7.22, 9.24], [1.78, 2.87, 3.22], [9.67, 10.14, 2.52], [4.85, 8.8, 3.43], [9.5, 4.69, 8.6], [10.49, 4.42, 2.07], [8.8, 4.02, 0.16], [7.35, 9.15, 7.09], [4.87, 8.43, 6.84], [4.13, 4.27, 3.07], [10.31, 7.71, 3.58], [10.5, 2.28, 10.1], [10.95, 6.88, 8.43], [2.73, 10.83, 3.38], [7.26, 7.98, 9.5], [2.75, 6.06, 6.79]], "P": [[2.79, 4.83, 7.74], [9.74, 5.0, 0.86], [0.02, 1.32, 0.13], [7.87, 1.98, 7.1]], "Si": [[9.34, 9.01, 3.65], [1.96, 6.77, 5.45], [7.06, 8.77, 10.85], [9.05, 10.55, 1.11], [5.19, 3.12, 3.33], [9.89, 5.83, 7.56], [7.34, 1.64, 2.44], [5.2, 5.94, 8.96], [2.51, 6.94, 1.23], [5.0, 10.74, 9.84], [1.78, 2.02, 7.03], [0.44, 8.28, 7.55], [5.78, 9.73, 7.02]]}}, "density": {"method": "The volume that VASP's r²SCAN+rVV10 gave after the learned potential's quench.", "known_error": "It was 4% from the measured density (root mean square) in 45 oxide glasses and dense films.", "g_per_cm3": 2.46}, "thermal_conductivity": {"method": "Calculated by the harmonic theory of Allen and Feldman, in r²SCAN+rVV10 without spin, by our plane-wave PAW DFT code. That relaxed the cell's atoms again at its volume, to 0.003 eV/Å, and found its force constants by perturbation theory, at 500 eV and Γ. They were interpolated to 4×4×4 wavevectors, with the long-ranged forces of the Born charges. A mode's diffusivity sums its couplings to the others by the heat flux, and we gave that sum's delta function a Gaussian's standard deviation of 1.5 meV, which is four spacings of the lower half of the modes. The modes have Bose–Einstein statistics, and the structure is frozen at every temperature. Anharmonicity, the long free paths of sound waves, any electrons' heat and a film's interfaces are left out.", "known_error": "It usually reads low, and it failed its check on films. For about 55 bulk oxide glasses at room temperature, it gave a median 0.8 of the measured value, and 0.65 to 1.1 for eight in ten. About a quarter of those were measured as diffusivities, which we multiplied by our own heat capacities. For 19 oxide and nitride films the median was 0.8 too, but that range was 0.5 to 1.6, and it predicted the changes between one laboratory's films no better than assuming none. In–Zn and In–Ga–Zn oxides read 0.45 to 0.75, and no oxide of Hf or Zr could be checked. Other temperatures are nearly unchecked, and the cold values can be much lower still, as Si₃N₄'s was at 100 K.", "at_300_k_w_per_m_k": 0.879, "along_x_y_and_z_at_300_k_w_per_m_k": [0.828, 0.84, 0.969], "by_temperature_w_per_m_k": {"100 K": 0.424, "150 K": 0.597, "200 K": 0.721, "250 K": 0.811, "300 K": 0.879, "400 K": 0.971, "500 K": 1.03, "600 K": 1.07}}, "dielectric_response": {"method": "Perturbation theory in r²SCAN+rVV10 by our DFT code, on a shifted 2×2×2 mesh, with the ions' part from the harmonic modes at Γ. One soft mode can dominate that part in a cell.", "known_error": "These weren't themselves checked against measurements. In 356 oxide cells both constants were a median 2% above those of a method in VASP, whose static constant erred by about 25% against measured oxides. That one was 1.6 to 1.8 times too high for five of nine films with much La or Zr, and only 0.4 to 0.6 of the four highest measured constants, those of Nb₂O₅, SrTa₂O₆, LaLuO₃ and a bismuth borate.", "electronic_dielectric_constant": 2.32, "static_dielectric_constant": 5.03, "mean_born_charges_e": {"Al": 2.7, "O": -1.63, "P": 3.55, "Si": 3.08}}, "run_times": ["r²SCAN+rVV10 relaxation, perturbation theory with a field and Allen–Feldman sums in our DFT code (98 atoms): 413 s on 16 vCPUs (AMD EPYC)."]}